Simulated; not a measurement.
{"formula": "BN", "space_group": "Fmm2", "property": "effective masses", "method": {"name": "r²SCAN+rVV10 without spin–orbit coupling or phonons, as the bare bands' conductivity masses, averaged over each edge's carriers at 300 K", "program": "The DFT code and BoltzTraP2 26.3.1", "known_error": "In our tests against HSE06 with spin–orbit coupling, r²SCAN's mean masses were 8% off for the electrons of 12 semiconductors and 13% off for the holes of nine, which were mostly too light."}, "notes": ["The layers lie in the ac plane.", "A carrier's mass is the harmonic mean over directions.", "The distance to the next band is the least at one k-point, among the states within 0.1 eV of the edge.", "Coordinates of k are in the reciprocal axes of the conventional cell.", "The remaining notes are on the crystal's structure and ground state.", "The gap in r²SCAN+rVV10 is typically 20 to 30% too narrow, by our tests."], "values": {"electron_mass_mₑ": 0.47, "electron_masses_by_direction_mₑ": {"along c": 0.22, "along b": 0.73, "along a": 2.2}, "electron_mass_within_layers_mₑ": 0.4, "electron_density_of_states_mass_mₑ": 0.7, "effective_density_of_conduction_states_at_300_K_per_cm3": 1.5e+19, "conduction_bottom_at": "zone-boundary point k = (0, 1, 1)", "distance_to_the_next_conduction_band_eV": "over 5", "hole_mass_mₑ": 0.93, "hole_masses_by_direction_mₑ": {"along c": 0.67, "along a": 0.83, "along b": 1.9}, "hole_mass_within_layers_mₑ": 0.74, "hole_density_of_states_mass_mₑ": 1.6, "effective_density_of_valence_states_at_300_K_per_cm3": 5.3e+19, "valence_top_at": "near k = (0.27, 0, 1)", "distance_to_the_next_valence_band_eV": "over 3"}, "structure": {"cell": {"a": 2.502, "b": 6.586, "c": 4.327}, "sites": [["B", "4a", 0, 0, 0], ["N", "4a", 0, 0, 0.3335]], "relaxed_in": "r²SCAN+rVV10", "starting_structure": "a calculated one from the Materials Project"}, "ground_state": {"method": "r²SCAN+rVV10", "program": "dft", "energy_above_hull_meV_per_atom": 0, "magnetic_order": "none"}, "notes_on_the_results": {"notes": ["Electrons, whose edge lies at the zone-boundary point k = (0, 1, 1): 0.22 mₑ along c, 0.73 along b and 2.25 along a, with a harmonic mean of 0.47. Within the layers the mass runs from 0.22 mₑ along c to 2.25 along a, with a harmonic mean of 0.40. Their density-of-states mass, with all bands and valleys, is 0.70 mₑ. At the edge's own wavevector, the next band lies 6.49 eV higher. Among the states within 0.1 eV of the edge, that vertical distance falls to about 6.40 eV.", "Holes, whose edge lies at a point near k = (0.27, 0, 1): 0.67 mₑ along c, 0.83 along a and 1.93 along b, with a harmonic mean of 0.93. Within the layers the mass runs from 0.67 mₑ along c to 0.83 along a, with a harmonic mean of 0.74. Their density-of-states mass, with all bands and valleys, is 1.64 mₑ. At the edge's own wavevector, the next band lies over 3 eV lower. Among the states within 0.1 eV of the edge, that vertical distance stays over 3 eV."]}, "run_times": {"this_property": ["r²SCAN+rVV10 single point with band energies, 5 runs (2 atoms, 480 k-points): from 2 s (bands at 1 k-point) to 5 s (bands at 288 k-points) on 4 vCPUs, summing to 18 s.", "BoltzTraP2, band interpolation and Boltzmann transport (2 atoms, 2 bands, 746 irreducible k-points): 8 s on 4 vCPUs (AMD EPYC).", "Together these used 1.7 vCPU-minutes."]}}